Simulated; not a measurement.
{"material": "amorphous Si₇₃Al₂₀B₇ oxynitride with 65% N", "family": "silicate glasses and oxynitrides", "design": {"base": "Si", "second": "B", "second_percent": 7, "third": "Al", "third_percent": 20, "fourth": null, "fourth_percent": 0, "nitrogen": 65}, "nominal_atomic_percent": {"Al": 8.31, "B": 2.91, "N": 38.0, "O": 20.46, "Si": 30.32}, "method": "One cell of this glass, which learned potentials quenched from the melt and DFT then relaxed. One cell's values scatter about the glass's. Springs kept the hot anions from pairing. So fast a quench leaves more disorder than a real glass has, and the composition may really crystallise or unmix. VASP then calculated the cells in r²SCAN+rVV10 at one k-point, without spin. A cell counts as relaxed if no force is over 0.15 eV/Å. A learned potential proposes how the ions follow a strain or a field, and directions in which it slides are pinned. That can leave one cell's modulus a fifth too high. The moduli are Voigt's averages, an upper bound. Neighbours are counted within 1.32 times the cation's usual distance to its three nearest anions, and their means are over the cations. The mean bond length averages each kind of bond's median. The formation energy is from the elements' crystals and molecules, whose runs had their own cutoff and k-meshes, with no correction. The electrons' responses are plain r²SCAN's. The spectrum is of independent electrons on a finer mesh, with the empty bands raised by HSE06's shift. Tauc's line is fitted where α is 30,000 to 200,000 per cm, and no gap is given where it ends well below the cells' lowest transitions. The index is at 633 nm, from ε∞ in a finite field, with that spectrum's dispersion.", "check_against_measurements": {"summary": "Against measurements on dense films and bulk glasses of oxides and oxynitrides, this method's mean error, and its root-mean-square error in a change, were: density 1% low and 5% (45 cases); Young's modulus 18% low and 21% (29 cases); index 1% high and 3% (34 cases); dielectric constant κ 3% low and 37% (76 cases); Tauc gap 13% low and 23% (31 cases, and 1 with no value). Over amorphous materials of all sorts, they were 1% high and 2% for 50 bond lengths, and 1% high and 13% for 53 coordination numbers. No formation energy or thermal conductivity was compared.", "properties": {"density": {"bar": "met", "least_change_taken_as_resolved": "12%"}, "Young's modulus": {"bar": "missed, with an error in a change of 21% (23% among films), against a bar of 11% and 64% for predicting no change", "least_change_taken_as_resolved": "26%"}, "refractive index": {"bar": "missed, with an error in a change of 4.1% among films, against a bar of 3.5% and 19% for predicting no change", "least_change_taken_as_resolved": "7%"}, "dielectric constant κ": {"bar": "missed, with an error in a change of 37% (45% among films), against a bar of 15% and 90% for predicting no change", "least_change_taken_as_resolved": "57%"}, "Tauc gap": {"bar": "missed, with an error in a change of 23%, against a bar of 9% and 39% for predicting no change", "least_change_taken_as_resolved": "26%"}, "mean bond length": {"bar": "missed, with an error in a change of 2.7% among films, against a bar of 2% and 22% for predicting no change", "least_change_taken_as_resolved": "4%"}, "mean coordination number": {"bar": "missed, with an error in a change of 13% (15% among films), against a bar of 10% and 69% for predicting no change", "least_change_taken_as_resolved": "17%"}}}, "atoms_in_the_cell": {"Al": 8, "B": 3, "N": 37, "O": 21, "Si": 30}, "density_g_per_cm3": 2.817, "youngs_modulus_gpa": 180.492, "mean_coordination": 3.927, "mean_bond_length_angstrom": 1.72, "formation_energy_ev_per_atom": -1.717, "static_dielectric_constant": 6.98, "refractive_index": 1.852, "tauc_gap_ev": 5.073, "bulk_modulus_gpa": 111.269, "shear_modulus_gpa": 73.392, "electronic_dielectric_constant": 3.35, "hse06_gap_between_levels_at_gamma_ev": 4.531, "failures": [], "structure_from_the_learned_potential": {"cubic_cell_side_angstrom": 10.484, "positions_angstrom": {"Al": [[8.144, 0.896, 0.572], [2.34, 8.214, 3.933], [8.299, 8.916, 10.257], [3.882, 9.792, 9.745], [0.541, 3.898, 6.957], [3.484, 10.223, 5.546], [0.405, 2.573, 2.108], [4.504, 3.005, 5.789]], "B": [[1.062, 2.851, 9.495], [6.447, 6.445, 6.395], [8.85, 5.636, 6.6]], "N": [[6.886, 2.209, 1.588], [2.149, 5.235, 7.079], [3.46, 7.141, 4.969], [4.103, 5.672, 9.148], [3.84, 8.5, 8.392], [8.693, 5.12, 5.217], [9.275, 1.422, 2.166], [3.284, 4.095, 4.835], [0.289, 2.718, 8.347], [2.291, 4.65, 1.911], [2.516, 3.46, 9.43], [10.076, 5.459, 7.28], [2.032, 10.096, 9.393], [1.01, 7.874, 7.719], [4.164, 3.17, 7.622], [7.155, 9.787, 0.998], [10.456, 6.209, 1.763], [5.092, 9.237, 5.465], [9.469, 9.322, 6.058], [8.259, 2.449, 4.47], [0.707, 3.001, 0.388], [8.878, 7.125, 9.972], [9.684, 10.083, 0.291], [4.685, 3.222, 2.81], [6.316, 6.569, 4.961], [6.175, 7.045, 9.442], [7.177, 0.597, 6.32], [6.679, 0.29, 3.57], [5.274, 8.284, 2.935], [1.314, 10.455, 1.627], [8.127, 2.188, 9.752], [2.558, 7.428, 2.318], [7.694, 6.322, 7.158], [2.029, 9.858, 6.564], [1.02, 5.695, 9.745], [7.8, 8.928, 8.396], [2.006, 2.159, 3.013]], "O": [[9.681, 9.542, 3.179], [0.861, 8.116, 0.21], [9.947, 3.944, 3.018], [7.825, 5.55, 2.739], [9.296, 0.572, 7.981], [8.758, 4.278, 0.757], [0.242, 3.254, 5.401], [2.779, 10.003, 3.849], [4.146, 0.746, 1.834], [6.203, 3.234, 5.824], [6.42, 4.47, 10.356], [4.821, 6.232, 1.214], [4.557, 1.185, 5.404], [5.24, 6.646, 6.972], [8.454, 2.9, 7.143], [1.385, 5.831, 4.176], [4.233, 8.828, 0.636], [4.741, 2.621, 0.061], [8.571, 7.557, 4.088], [4.388, 0.764, 8.939], [0.715, 8.262, 4.784]], "Si": [[9.209, 5.106, 2.033], [4.156, 7.643, 1.708], [7.713, 7.215, 8.663], [5.061, 2.214, 1.615], [7.462, 2.3, 6.012], [0.901, 6.192, 8.036], [5.965, 0.154, 5.196], [4.76, 7.133, 8.437], [4.044, 2.309, 9.106], [2.621, 0.645, 2.558], [9.58, 8.679, 4.497], [7.497, 3.364, 0.313], [1.758, 4.372, 0.287], [5.051, 7.736, 4.652], [9.167, 2.127, 8.407], [7.756, 1.65, 3.062], [7.769, 6.16, 4.237], [6.226, 9.598, 2.363], [3.301, 4.507, 8.208], [10.112, 10.443, 1.951], [1.572, 6.06, 2.528], [3.114, 3.531, 3.162], [8.314, 10.019, 7.209], [5.435, 5.734, 10.283], [2.287, 9.035, 8.077], [0.939, 9.713, 0.076], [9.426, 3.697, 4.61], [10.434, 6.794, 0.106], [0.636, 8.9, 6.386], [2.676, 5.609, 5.254]]}}, "structure_relaxed_by_dft": {"cubic_cell_side_angstrom": 10.466, "positions_angstrom": {"Al": [[8.139, 0.894, 0.574], [2.324, 8.204, 3.929], [8.281, 8.903, 10.239], [3.882, 9.775, 9.724], [0.562, 3.881, 6.941], [3.475, 10.213, 5.541], [0.406, 2.554, 2.108], [4.499, 3.012, 5.772]], "B": [[1.068, 2.82, 9.481], [6.426, 6.412, 6.389], [8.836, 5.618, 6.59]], "N": [[6.875, 2.211, 1.587], [2.139, 5.224, 7.069], [3.439, 7.136, 4.971], [4.083, 5.672, 9.147], [3.839, 8.498, 8.359], [8.689, 5.12, 5.197], [9.257, 1.418, 2.162], [3.274, 4.096, 4.832], [0.302, 2.705, 8.328], [2.292, 4.644, 1.91], [2.521, 3.45, 9.412], [10.053, 5.429, 7.277], [2.035, 10.089, 9.374], [1.001, 7.86, 7.7], [4.172, 3.175, 7.608], [7.154, 9.773, 1.0], [10.435, 6.211, 1.771], [5.083, 9.224, 5.464], [9.429, 9.292, 6.046], [8.264, 2.442, 4.463], [0.725, 2.972, 0.393], [8.869, 7.113, 9.958], [9.675, 10.065, 0.28], [4.682, 3.224, 2.82], [6.287, 6.537, 4.952], [6.163, 7.031, 9.427], [7.162, 0.606, 6.317], [6.667, 0.291, 3.565], [5.264, 8.267, 2.937], [1.315, 10.444, 1.628], [8.118, 2.179, 9.731], [2.553, 7.42, 2.317], [7.678, 6.304, 7.144], [2.011, 9.844, 6.543], [1.019, 5.683, 9.74], [7.791, 8.909, 8.383], [2.0, 2.16, 3.016]], "O": [[9.654, 9.53, 3.168], [0.88, 8.101, 0.202], [9.933, 3.931, 3.001], [7.802, 5.53, 2.722], [9.29, 0.566, 7.962], [8.755, 4.271, 0.74], [0.266, 3.249, 5.382], [2.777, 9.986, 3.845], [4.139, 0.755, 1.833], [6.197, 3.24, 5.796], [6.41, 4.464, 10.336], [4.82, 6.216, 1.226], [4.546, 1.192, 5.394], [5.214, 6.604, 6.968], [8.444, 2.908, 7.131], [1.37, 5.823, 4.173], [4.232, 8.815, 0.637], [4.728, 2.631, 0.066], [8.516, 7.558, 4.06], [4.402, 0.765, 8.931], [0.696, 8.247, 4.767]], "Si": [[9.193, 5.098, 2.02], [4.15, 7.629, 1.714], [7.7, 7.197, 8.647], [5.053, 2.222, 1.616], [7.455, 2.306, 5.999], [0.884, 6.176, 8.031], [5.951, 0.159, 5.193], [4.746, 7.125, 8.426], [4.052, 2.313, 9.086], [2.617, 0.649, 2.564], [9.539, 8.665, 4.48], [7.488, 3.356, 0.303], [1.759, 4.359, 0.288], [5.037, 7.719, 4.654], [9.162, 2.122, 8.386], [7.744, 1.647, 3.06], [7.741, 6.142, 4.222], [6.223, 9.574, 2.362], [3.298, 4.507, 8.196], [10.096, 10.426, 1.941], [1.567, 6.052, 2.527], [3.107, 3.531, 3.162], [8.29, 10.005, 7.203], [5.424, 5.728, 10.271], [2.28, 9.025, 8.058], [0.945, 9.701, 0.074], [9.425, 3.693, 4.6], [10.421, 6.788, 0.113], [0.617, 8.888, 6.37], [2.662, 5.604, 5.252]]}}, "run_times": ["melt and quench on the learned potential PET-MAD-S 1.6 (with VASP's single points, to correct its pressure), 6 runs (99 to 101 atoms): 6,069 to 8,534 s each on 4 vCPUs (AMD EPYC, Intel Xeon).", "r²SCAN+rVV10 relaxation in VASP, 6 runs (99 to 101 atoms): 168 to 601 s each on 16 vCPUs (AMD EPYC, Intel Xeon).", "r²SCAN response to a field in VASP, 4 runs (99 to 101 atoms): 397 to 1,093 s each on 16 vCPUs (AMD EPYC, Intel Xeon).", "r²SCAN+rVV10 force constants in VASP, 4 runs (99 to 101 atoms): 351 to 1,055 s each on 16 vCPUs (AMD EPYC, Intel Xeon).", "r²SCAN+rVV10 elastic constants in VASP, 6 runs (99 to 101 atoms): 677 to 3,846 s each on 16 vCPUs (AMD EPYC, Intel Xeon).", "HSE06 levels in VASP, 4 runs (99 to 101 atoms): 71 to 164 s each on 16 vCPUs (AMD EPYC, Intel Xeon).", "r²SCAN optical spectrum in VASP, 4 runs (99 to 101 atoms): 468 to 707 s each on 16 vCPUs (AMD EPYC)."]}